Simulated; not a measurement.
{"material": "amorphous Si₅₃Mg₄₇ oxynitride with 41% N", "nominal_atomic_percent": {"Mg": 20.71, "N": 22.94, "O": 33.01, "Si": 23.35}, "how_its_cells_were_made": "The learned potential PET-MAD-S 1.6 cooled 6 melts of about 101 atoms (starting temperature 3500 to 4100 K) at 77 to 90 K/ps, with its pressure corrected to DFT's, to 45% of their starting temperature, and then to 300 K in a few ps. VASP, in r²SCAN+rVV10 without spin, then relaxed each glass's atoms and volume at 0 K. Springs kept the hot anions from pairing. So fast a quench leaves more disorder than a real glass has, and the composition may really crystallise or unmix.", "cell": "Number 2 of 6. One cell's values scatter about the glass's.", "atoms_in_the_cell": {"Mg": 21, "N": 24, "O": 33, "Si": 24}, "structure": {"method": "A learned potential's quench, last relaxed in r²SCAN+rVV10 by our DFT code.", "cubic_cell_side_angstrom": 10.541, "positions_angstrom": {"Mg": [[6.68, 1.25, 6.79], [1.03, 6.88, 3.98], [0.24, 5.18, 7.25], [4.25, 6.29, 2.41], [2.78, 0.76, 1.16], [8.07, 6.06, 9.22], [6.9, 6.93, 4.15], [6.24, 2.02, 0.32], [5.22, 4.77, 8.17], [7.82, 9.08, 9.59], [0.16, 0.64, 10.47], [6.38, 1.66, 3.81], [3.7, 3.01, 2.69], [2.6, 7.33, 7.4], [3.38, 2.42, 6.63], [0.23, 8.76, 8.56], [7.69, 10.13, 1.82], [8.7, 10.1, 4.85], [1.19, 9.29, 5.85], [9.65, 4.88, 2.96], [2.31, 8.7, 0.92]], "N": [[0.21, 10.46, 4.18], [3.52, 4.58, 1.41], [1.4, 3.47, 7.45], [2.25, 7.54, 5.42], [0.92, 5.2, 0.29], [6.24, 5.78, 2.0], [1.11, 2.46, 5.04], [9.35, 3.66, 6.42], [2.86, 7.21, 10.19], [2.93, 1.37, 8.29], [9.51, 10.19, 9.22], [8.0, 10.24, 6.87], [8.23, 7.26, 0.47], [4.16, 9.76, 1.24], [4.3, 9.37, 9.02], [4.83, 6.28, 4.67], [7.13, 2.82, 2.12], [9.55, 1.02, 1.66], [5.69, 7.79, 10.41], [6.43, 8.44, 2.47], [6.65, 0.0, 0.03], [0.86, 2.5, 10.12], [9.47, 4.44, 9.09], [7.8, 4.91, 4.07]], "O": [[4.92, 0.07, 3.7], [0.91, 6.67, 8.38], [1.14, 4.15, 2.75], [10.09, 8.54, 6.66], [1.23, 10.05, 1.79], [3.16, 3.82, 9.33], [9.41, 9.05, 2.09], [10.33, 1.16, 7.05], [0.56, 5.19, 4.99], [1.96, 10.25, 10.08], [2.2, 6.54, 2.42], [2.63, 0.17, 5.19], [10.08, 6.69, 2.6], [4.38, 6.62, 8.1], [9.32, 2.92, 3.72], [5.58, 3.82, 9.99], [7.21, 2.5, 5.39], [7.67, 0.36, 3.55], [0.33, 7.78, 0.18], [2.44, 1.56, 2.99], [4.89, 1.13, 6.02], [3.86, 8.25, 3.32], [4.62, 3.99, 6.44], [3.06, 4.13, 4.42], [5.33, 3.75, 3.74], [1.99, 9.27, 7.7], [7.18, 4.66, 7.9], [4.57, 8.93, 5.69], [4.2, 2.17, 0.85], [9.48, 3.69, 1.25], [8.07, 2.03, 8.2], [8.06, 7.69, 8.11], [7.94, 8.11, 5.29]], "Si": [[8.44, 8.53, 6.77], [9.04, 0.56, 7.93], [2.0, 2.69, 8.86], [4.55, 4.66, 4.98], [6.71, 4.38, 2.81], [9.64, 7.59, 1.33], [2.85, 10.28, 8.71], [1.43, 3.99, 4.37], [10.43, 3.87, 10.39], [8.82, 2.42, 2.18], [4.27, 10.44, 5.21], [4.31, 7.61, 9.4], [8.45, 3.67, 7.97], [3.81, 7.65, 4.88], [1.53, 1.02, 4.21], [1.96, 5.13, 1.64], [4.96, 9.28, 2.63], [6.66, 7.24, 1.22], [10.37, 10.35, 2.51], [8.35, 3.54, 4.97], [1.34, 6.6, 9.97], [0.27, 2.62, 6.54], [4.11, 3.66, 0.11], [5.26, 9.61, 10.47]]}}, "density": {"method": "The volume that VASP's r²SCAN+rVV10 gave after the learned potential's quench.", "known_error": "It was 4% from the measured density (root mean square) in 45 oxide glasses and dense films.", "g_per_cm3": 2.9}, "thermal_conductivity": {"method": "Calculated by the harmonic theory of Allen and Feldman, in r²SCAN+rVV10 without spin, by our plane-wave PAW DFT code. That relaxed the cell's atoms again at its volume, to 0.003 eV/Å, and found its force constants by perturbation theory, at 500 eV and Γ. They were interpolated to 4×4×4 wavevectors, with the long-ranged forces of the Born charges. A mode's diffusivity sums its couplings to the others by the heat flux, and we gave that sum's delta function a Gaussian's standard deviation of 1.4 meV, which is four spacings of the lower half of the modes. The modes have Bose–Einstein statistics, and the structure is frozen at every temperature. Anharmonicity, the long free paths of sound waves, any electrons' heat and a film's interfaces are left out.", "known_error": "It usually reads low, and it failed its check on films. For about 55 bulk oxide glasses at room temperature, it gave a median 0.8 of the measured value, and 0.65 to 1.1 for eight in ten. About a quarter of those were measured as diffusivities, which we multiplied by our own heat capacities. For 19 oxide and nitride films the median was 0.8 too, but that range was 0.5 to 1.6, and it predicted the changes between one laboratory's films no better than assuming none. In–Zn and In–Ga–Zn oxides read 0.45 to 0.75, and no oxide of Hf or Zr could be checked. Other temperatures are nearly unchecked, and the cold values can be much lower still, as Si₃N₄'s was at 100 K.", "at_300_k_w_per_m_k": 1.16, "along_x_y_and_z_at_300_k_w_per_m_k": [1.18, 1.14, 1.14], "by_temperature_w_per_m_k": {"100 K": 0.484, "150 K": 0.742, "200 K": 0.927, "250 K": 1.06, "300 K": 1.16, "400 K": 1.28, "500 K": 1.36, "600 K": 1.4}}, "dielectric_response": {"method": "Perturbation theory in r²SCAN+rVV10 by our DFT code, on a shifted 2×2×2 mesh, with the ions' part from the harmonic modes at Γ. One soft mode can dominate that part in a cell.", "known_error": "These weren't themselves checked against measurements. In 356 oxide cells both constants were a median 2% above those of a method in VASP, whose static constant erred by about 25% against measured oxides. That one was 1.6 to 1.8 times too high for five of nine films with much La or Zr, and only 0.4 to 0.6 of the four highest measured constants, those of Nb₂O₅, SrTa₂O₆, LaLuO₃ and a bismuth borate.", "electronic_dielectric_constant": 3.19, "static_dielectric_constant": 8.38, "mean_born_charges_e": {"Mg": 2.04, "N": -2.22, "O": -1.9, "Si": 3.05}}, "run_times": ["r²SCAN+rVV10 relaxation, perturbation theory with a field and Allen–Feldman sums in our DFT code (102 atoms): 389 s on 16 vCPUs (AMD EPYC)."]}